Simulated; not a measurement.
{"material": "amorphous SiO₂/largely crystalline HfO₂ with an oxide layer of 50% Gd and 50% Sm", "family": "dipole layers between amorphous silica and largely crystalline hafnia", "design": {"dopant": "Sm", "codopant": "Gd", "share": 50}, "added_cations_1e14_per_cm2": {"Gd": 3.63, "Sm": 3.63}, "method": "Learned potentials made this structure. NEP89 quenched the two films, and PET-MAD relaxed them, and then, with every mass set to 25 u, melted the middle of the stack at 5000 K, held it at 3200 K for 4.5 ps, cooled it to 1400 K in 9 ps and then to 100 K, and relaxed it. r²SCAN in VASP at 420 eV (PAW, Γ point, dipole correction) then relaxed it for up to 12 steps, towards 0.12 eV/Å. Atoms tagged 0 stayed where the potentials put them, and those tagged 2 moved as one body. A threshold shift is the vacuum step of a blank, which is the same stack with a layer of HfO₂, less this stack's. The learned potential is poor for open 4f shells, so it melted Y in place of Gd, and only the DFT relaxation tells the two apart. There Gd is trivalent, with its 4f electrons held in the core, so their levels are left out of the gap. The learned potential is poor for open 4f shells, so it melted Y in place of Sm, and only the DFT relaxation tells the two apart. There Sm is trivalent, with its 4f electrons held in the core, so their levels are left out of the gap. Our DFT code has no PAW file of Eu, Gd or Yb with 4f in the core, so VASP calculated these cells. The undoped ones are our DFT code's.", "check_against_measurements": "This method missed its check: for six elements, differences between mean shifts were 0.32 V off, where 0.25 was allowed and predicting no change gives 0.44. That supports a large change's direction, and not its size. The other quantities are unchecked. Measured with Gd alone, in other stacks: about −0.35 V from a cap of unknown dose, though +0.11 V without the gate's silicon overlayer (Caraveo-Frescas et al., Applied Physics Letters, 2012). No measured shift was compared for Sm.", "limits": "There is no silicon channel, gate metal or fixed charge, and the layer was put at the interface by hand. The potentials have no explicit long-range electrostatics. PET-MAD's energies favour large dipoles more than r²SCAN's do, so it probably exaggerates differences between layers. The slab's free faces can set its gap. The melt's height is fixed by an assumed volume for each oxide, which the added thickness mostly repeats.", "note": "This is one small glass. Its step scatters from glass to glass by 0.6 to 1.2 V, depending on the layer, so only the mean of many is a prediction. A state's shares are of its weight inside VASP's PAW spheres, and another division would give other shares.", "caution": "Some of these results are doubtful; see the notes after them.", "zero_of_the_shifts": "The blank only adds HfO₂ to HfO₂, which should shift nothing, yet its vacuum step lies 0.26 ± 0.05 V from that of the stack with no layer, for an unknown cause. So the zero of these shifts is unsure by about that much, and those from the blank were mostly more negative than the measured ones.", "threshold_shift_of_all_cells_V": {"mean": -0.564, "standard_error": 0.083, "cells": 127, "mean_from_the_stack_with_no_layer": -0.296}, "r2SCAN": {"vacuum_step_hafnia_less_silica_eV": -0.566, "slab_gap_eV": 4.224, "highest_filled_state_shares": {"Si": 0.0, "O": 0.89, "Hf": 0.03, "Gd": 0.06, "Sm": 0.02}, "lowest_empty_state_shares": {"Si": 0.0, "O": 0.14, "Hf": 0.86, "Gd": 0.0, "Sm": 0.0}, "threshold_shift_V": -1.409, "largest_force_left_eV_per_angstrom": 0.078, "dopants": {"Gd": {"effective_coordination_number": 5.34, "oxygen_bond_angstrom": 2.3, "share_of_its_oxygens_on_Si": 0.53, "share_of_its_oxygens_on_Hf": 0.53}, "Sm": {"effective_coordination_number": 5.34, "oxygen_bond_angstrom": 2.32, "share_of_its_oxygens_on_Si": 0.37, "share_of_its_oxygens_on_Hf": 0.63}}, "Si_O_Si_bridges": 43, "oxygens_on_one_Si": 10, "O_O_bonds": 0}, "structure_from_the_learned_potentials": {"cell_angstrom": [10.5, 10.5, 30.0], "elements": "Si Si O O O Si O Si Si O O Si O O Si O O O O O O Si O O Si Si Si Si O O O Si O O O O Si O Si O O O O O Si O O O Si O O Si O Si O O Si O O O Si O Si O O O O O Si O Si O O O O Hf O Hf O Hf O O Hf O Hf Hf O O Hf O O O Hf O Hf O Hf O O O Hf O Hf O Hf Hf O Hf O O O O O O O O O O O O Hf O O O O Hf Hf O O Hf O O O Hf Hf Hf O Hf O O Hf O O O Gd O O O O O O Sm O Sm O Sm Sm Gd Gd O O O O Gd", "tags": "01101100010001111011011010111101100111011111110010010011101000001100010021211111222212222112121221111122111221211121212122121212122221222111221111111111111111111111", "positions_angstrom": [[5.265, 9.789, 6.534], [7.621, 5.723, 9.594], [1.366, 5.574, 13.875], [4.364, 3.748, 6.939], [8.752, 5.231, 10.657], [1.397, 4.123, 13.079], [2.082, 4.79, 7.59], [4.171, 7.804, 8.547], [0.012, 1.104, 7.261], [3.399, 9.6, 12.331], [4.382, 6.175, 8.267], [0.307, 8.926, 6.269], [2.952, 1.602, 7.744], [9.738, 9.482, 12.673], [5.572, 8.364, 15.573], [7.928, 3.919, 12.678], [6.29, 5.803, 13.178], [5.263, 8.869, 7.912], [9.537, 2.704, 11.093], [9.474, 9.062, 16.858], [6.665, 4.502, 9.06], [3.93, 8.174, 11.727], [1.784, 2.926, 9.486], [0.81, 10.486, 6.373], [9.486, 8.207, 11.74], [8.231, 9.89, 6.506], [1.435, 7.029, 13.095], [6.657, 6.979, 12.131], [2.967, 3.752, 12.914], [0.21, 7.155, 12.029], [0.596, 0.721, 8.759], [6.83, 4.388, 13.763], [0.493, 3.205, 14.055], [3.448, 6.298, 5.898], [4.139, 8.991, 5.608], [4.231, 7.567, 15.049], [2.972, 0.602, 11.815], [7.003, 2.385, 10.713], [2.056, 1.378, 9.077], [2.863, 7.104, 12.316], [9.278, 8.297, 10.127], [1.193, 8.108, 14.263], [6.653, 6.628, 10.539], [5.564, 3.283, 13.61], [10.02, 4.212, 10.634], [4.237, 1.559, 12.235], [1.498, 8.148, 5.478], [10.365, 4.466, 9.066], [8.096, 2.535, 11.867], [6.758, 9.815, 5.848], [2.825, 8.132, 7.689], [5.962, 3.34, 9.957], [8.307, 6.558, 8.359], [2.994, 7.885, 6.081], [3.962, 8.091, 10.116], [2.862, 0.554, 10.191], [4.388, 3.16, 12.452], [8.932, 0.849, 6.898], [8.141, 7.556, 12.483], [9.318, 9.075, 5.58], [3.603, 5.219, 7.159], [0.397, 2.699, 7.15], [4.455, 2.186, 7.546], [5.073, 0.924, 6.708], [4.914, 3.889, 11.086], [0.758, 4.483, 11.629], [5.297, 2.321, 8.944], [10.45, 8.149, 7.688], [1.056, 3.74, 8.259], [5.44, 8.034, 12.284], [9.045, 8.014, 8.517], [8.076, 9.159, 7.939], [2.119, 5.738, 24.462], [2.089, 9.88, 20.798], [9.115, 5.738, 24.458], [10.144, 0.478, 16.758], [5.696, 7.193, 20.589], [4.113, 5.875, 20.484], [0.5, 10.277, 18.638], [7.229, 0.817, 20.305], [9.108, 2.928, 24.518], [2.114, 0.487, 24.468], [0.366, 1.779, 24.096], [0.37, 0.526, 22.512], [8.99, 3.29, 19.018], [9.121, 9.617, 22.998], [9.12, 0.489, 24.47], [0.365, 3.252, 22.71], [3.867, 7.028, 24.094], [7.459, 4.316, 15.206], [5.698, 4.669, 20.884], [5.616, 8.178, 24.521], [7.365, 5.924, 20.335], [5.612, 0.487, 24.454], [2.184, 8.813, 18.846], [7.375, 0.52, 22.512], [2.118, 4.365, 22.991], [9.033, 4.504, 20.835], [2.137, 4.909, 20.734], [3.662, 2.215, 18.519], [5.535, 3.142, 18.138], [5.591, 9.932, 20.861], [9.112, 4.363, 22.992], [7.353, 5.774, 22.512], [0.195, 5.85, 20.416], [3.813, 0.901, 20.226], [0.233, 4.502, 18.888], [5.61, 4.368, 22.995], [2.119, 2.93, 24.519], [9.057, 7.005, 20.626], [2.117, 8.18, 24.52], [7.258, 9.892, 18.902], [3.582, 7.316, 19.122], [5.508, 1.932, 20.271], [7.371, 8.498, 22.709], [9.208, 9.861, 20.86], [5.612, 5.736, 24.473], [9.216, 1.841, 20.372], [3.855, 0.518, 22.507], [7.552, 4.682, 18.633], [5.618, 9.609, 22.991], [5.609, 2.928, 24.519], [2.081, 4.583, 16.995], [3.868, 8.494, 22.701], [7.359, 2.138, 18.67], [3.862, 1.778, 24.088], [2.247, 3.659, 18.871], [3.864, 3.242, 22.694], [3.948, 4.678, 18.914], [7.366, 7.027, 24.096], [0.37, 8.498, 22.699], [0.371, 5.775, 22.507], [7.359, 3.248, 22.7], [0.369, 0.66, 20.48], [0.37, 7.032, 24.09], [2.118, 9.616, 22.993], [3.871, 5.771, 22.51], [5.671, 8.634, 19.147], [5.681, 2.129, 16.536], [3.958, 9.942, 18.852], [7.362, 1.781, 24.09], [9.122, 8.178, 24.522], [1.856, 2.036, 20.224], [5.37, 4.949, 16.961], [10.24, 0.965, 13.519], [7.07, 7.796, 15.244], [2.345, 8.427, 16.935], [1.637, 1.035, 12.515], [5.308, 9.924, 15.177], [8.06, 1.355, 12.925], [1.018, 0.333, 15.398], [9.315, 8.05, 15.006], [0.764, 7.455, 19.345], [0.159, 4.36, 16.029], [9.454, 6.16, 16.028], [9.148, 8.564, 19.047], [7.238, 5.987, 16.764], [2.785, 9.374, 15.093], [3.655, 6.284, 16.977], [7.353, 7.262, 18.706], [10.031, 2.504, 17.362], [5.407, 7.988, 17.18], [8.752, 0.735, 15.374], [6.648, 1.245, 14.947]]}, "structure_after_r2SCAN": {"cell_angstrom": [10.5, 10.5, 30.0], "elements": "Si Si O O O Si O Si Si O O Si O O Si O O O O O O Si O O Si Si Si Si O O O Si O O O O Si O Si O O O O O Si O O O Si O O Si O Si O O Si O O O Si O Si O O O O O Si O Si O O O O Hf O Hf O Hf O O Hf O Hf Hf O O Hf O O O Hf O Hf O Hf O O O Hf O Hf O Hf Hf O Hf O O O O O O O O O O O O Hf O O O O Hf Hf O O Hf O O O Hf Hf Hf O Hf O O Hf O O O Gd O O O O O O Sm O Sm O Sm Sm Gd Gd O O O O Gd", "tags": "01101100010001111011011010111101100111011111110010010011101000001100010021211111222212222112121221111122111221211121212122121212122221222111221111111111111111111111", "positions_angstrom": [[5.265, 9.789, 6.534], [7.613, 5.729, 9.59], [1.383, 5.733, 13.837], [4.364, 3.748, 6.939], [8.756, 5.259, 10.65], [1.428, 4.284, 13.042], [2.082, 4.79, 7.59], [4.171, 7.804, 8.547], [0.012, 1.104, 7.261], [3.507, 9.673, 12.301], [4.382, 6.175, 8.267], [0.307, 8.926, 6.269], [2.952, 1.602, 7.744], [9.753, 9.62, 12.602], [5.489, 8.695, 15.484], [7.878, 3.969, 12.637], [6.338, 5.929, 13.186], [5.263, 8.869, 7.912], [9.58, 2.765, 11.171], [9.4, 9.458, 16.791], [6.665, 4.502, 9.06], [3.99, 8.239, 11.711], [1.788, 2.928, 9.484], [0.81, 10.486, 6.373], [9.524, 8.317, 11.699], [8.231, 9.89, 6.506], [1.479, 7.188, 13.062], [6.705, 7.073, 12.104], [2.99, 3.883, 12.892], [0.264, 7.292, 11.984], [0.596, 0.721, 8.759], [6.855, 4.508, 13.76], [0.505, 3.359, 13.975], [3.448, 6.298, 5.898], [4.139, 8.991, 5.608], [4.188, 7.838, 14.972], [3.044, 0.661, 11.834], [7.053, 2.408, 10.641], [2.056, 1.378, 9.077], [2.909, 7.183, 12.286], [9.303, 8.347, 10.094], [1.247, 8.302, 14.184], [6.662, 6.653, 10.528], [5.552, 3.435, 13.624], [10.037, 4.266, 10.642], [4.277, 1.668, 12.213], [1.498, 8.148, 5.478], [10.365, 4.466, 9.066], [8.079, 2.579, 11.844], [6.758, 9.815, 5.848], [2.825, 8.132, 7.689], [5.967, 3.347, 9.944], [8.307, 6.558, 8.359], [2.994, 7.885, 6.081], [3.976, 8.124, 10.1], [2.848, 0.596, 10.222], [4.404, 3.267, 12.451], [8.932, 0.849, 6.898], [8.188, 7.648, 12.429], [9.318, 9.075, 5.58], [3.603, 5.219, 7.159], [0.397, 2.699, 7.15], [4.455, 2.186, 7.546], [5.073, 0.924, 6.708], [4.947, 3.944, 11.069], [0.8, 4.604, 11.578], [5.297, 2.321, 8.944], [10.45, 8.149, 7.688], [1.056, 3.74, 8.259], [5.507, 8.139, 12.233], [9.045, 8.014, 8.517], [8.076, 9.159, 7.939], [2.068, 6.181, 24.381], [2.047, 10.289, 20.732], [9.064, 6.181, 24.378], [10.107, 0.834, 16.738], [5.638, 7.597, 20.548], [4.066, 6.286, 20.419], [0.485, 10.647, 18.581], [7.186, 1.203, 20.237], [9.057, 3.372, 24.437], [2.062, 0.93, 24.387], [0.315, 2.222, 24.015], [0.319, 0.969, 22.432], [8.945, 3.678, 18.997], [9.07, 10.06, 22.918], [9.068, 0.932, 24.389], [0.314, 3.695, 22.629], [3.816, 7.471, 24.013], [7.53, 4.453, 15.183], [5.64, 5.08, 20.815], [5.565, 8.621, 24.44], [7.3, 6.313, 20.278], [5.561, 0.93, 24.374], [2.157, 9.198, 18.78], [7.323, 0.964, 22.431], [2.066, 4.808, 22.91], [8.988, 4.887, 20.776], [2.094, 5.305, 20.678], [3.603, 2.603, 18.469], [5.482, 3.48, 18.105], [5.533, 10.337, 20.793], [9.061, 4.806, 22.912], [7.302, 6.217, 22.431], [0.158, 6.221, 20.352], [3.765, 1.286, 20.168], [0.196, 4.867, 18.834], [5.559, 4.81, 22.914], [2.068, 3.373, 24.438], [9.015, 7.349, 20.564], [2.066, 8.623, 24.439], [7.161, 10.29, 18.836], [3.564, 7.728, 19.066], [5.456, 2.314, 20.178], [7.32, 8.941, 22.628], [9.146, 10.297, 20.804], [5.561, 6.179, 24.392], [9.192, 2.23, 20.312], [3.804, 0.962, 22.426], [7.509, 5.061, 18.597], [5.566, 10.052, 22.91], [5.558, 3.371, 24.438], [2.043, 4.882, 16.954], [3.817, 8.937, 22.62], [7.327, 2.533, 18.649], [3.811, 2.221, 24.007], [2.212, 4.043, 18.839], [3.813, 3.685, 22.613], [3.897, 5.086, 18.851], [7.315, 7.47, 24.015], [0.319, 8.941, 22.618], [0.32, 6.218, 22.426], [7.308, 3.691, 22.619], [0.337, 1.064, 20.414], [0.318, 7.474, 24.009], [2.067, 10.059, 22.912], [3.82, 6.214, 22.429], [5.593, 9.014, 19.088], [5.645, 2.403, 16.559], [3.906, 10.334, 18.793], [7.311, 2.224, 24.009], [9.071, 8.621, 24.441], [1.812, 2.426, 20.176], [5.301, 5.209, 16.853], [10.229, 1.18, 13.472], [6.998, 8.214, 15.099], [2.298, 8.798, 16.88], [1.762, 1.012, 12.668], [5.156, 10.244, 15.09], [7.997, 1.394, 12.878], [0.936, 0.591, 15.365], [9.319, 8.433, 14.888], [0.783, 7.816, 19.331], [0.074, 4.638, 15.959], [9.409, 6.508, 15.944], [9.102, 8.94, 18.992], [7.162, 6.353, 16.68], [2.736, 9.735, 14.979], [3.571, 6.604, 16.903], [7.244, 7.634, 18.672], [9.99, 2.817, 17.378], [5.371, 8.348, 17.097], [8.754, 1.107, 15.332], [6.602, 1.489, 14.954]]}, "notes_on_the_results": {"known_limit": "Where our DFT code holds a lanthanide's 4f shell in the core, it uses pslibrary's PAW files with an added f projector. That projector was set by agreement with VASP, so a repeat in VASP isn't wholly independent. "}, "run_times": ["melt and quench of 2 cells with the learned potential PET-MAD, 64 runs (164 atoms): 3,923 to 6,856 s each on 4 vCPUs (AMD EPYC).", "r²SCAN relaxation in VASP, 127 runs (164 atoms): 1,276 to 7,498 s each on 16 vCPUs (AMD EPYC, Intel Xeon).", "HSE06 single point in VASP, 4 runs (164 atoms): 1,474 to 2,266 s each on 16 vCPUs (AMD EPYC)."]}